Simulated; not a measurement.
{"material": "amorphous SiO₂/largely crystalline HfO₂ with an oxide layer of 75% Zr and 25% La", "family": "dipole layers between amorphous silica and largely crystalline hafnia", "design": {"dopant": "La", "codopant": "Zr", "share": 75}, "added_cations_1e14_per_cm2": {"La": 1.81, "Zr": 5.44}, "method": "Learned potentials made this structure. NEP89 quenched the two films, and PET-MAD relaxed them, and then, with every mass set to 25 u, melted the middle of the stack at 5000 K, held it at 3200 K for 4.5 ps, cooled it to 1400 K in 9 ps and then to 100 K, and relaxed it. r²SCAN at 500 eV (PAW, Γ point, dipole correction) then relaxed it for up to 12 steps, towards 0.12 eV/Å. Atoms tagged 0 stayed where the potentials put them, and those tagged 2 moved as one body. The undoped stacks' and crystalline oxides' values were calculated beforehand in the DFT code, with the same PAW files. A threshold shift is the vacuum step of a blank, which is the same stack with a layer of HfO₂, less this stack's.", "check_against_measurements": "This method missed its check: for six elements, differences between mean shifts were 0.32 V off, where 0.25 was allowed and predicting no change gives 0.44. That supports a large change's direction, and not its size. The other quantities are unchecked. No measured shift was compared for Zr.", "limits": "There is no silicon channel, gate metal or fixed charge, and the layer was put at the interface by hand. The potentials have no explicit long-range electrostatics. PET-MAD's energies favour large dipoles more than r²SCAN's do, so it probably exaggerates differences between layers. The slab's free faces can set its gap. The melt's height is fixed by an assumed volume for each oxide, which the added thickness mostly repeats.", "note": "This is one small glass. Its step scatters from glass to glass by 0.6 to 1.2 V, depending on the layer, so only the mean of many is a prediction. A state's shares are as the DFT code divides it among the atoms, and another division would give other shares.", "zero_of_the_shifts": "The blank only adds HfO₂ to HfO₂, which should shift nothing, yet its vacuum step lies 0.26 ± 0.05 V from that of the stack with no layer, for an unknown cause. So the zero of these shifts is unsure by about that much, and those from the blank were mostly more negative than the measured ones. This layer's mean shift is negative from the blank and positive from the stack with no layer, so the calculation doesn't show which way it moves a threshold.", "threshold_shift_of_all_cells_V": {"mean": -0.254, "standard_error": 0.067, "cells": 128, "mean_from_the_stack_with_no_layer": 0.01}, "r2SCAN": {"vacuum_step_hafnia_less_silica_eV": -0.097, "slab_gap_eV": 3.932, "highest_filled_state_shares": {"O": 0.95, "Si": 0.0, "Hf": 0.04, "La": 0.0, "Zr": 0.0}, "lowest_empty_state_shares": {"O": 0.45, "Si": 0.08, "Hf": 0.06, "La": 0.07, "Zr": 0.34}, "threshold_shift_V": -1.593, "largest_force_left_eV_per_angstrom": 0.08, "dopants": {"La": {"effective_coordination_number": 4.64, "oxygen_bond_angstrom": 2.354, "share_of_its_oxygens_on_Si": 0.36, "share_of_its_oxygens_on_Hf": 0.64}, "Zr": {"effective_coordination_number": 5.14, "oxygen_bond_angstrom": 2.065, "share_of_its_oxygens_on_Si": 0.31, "share_of_its_oxygens_on_Hf": 0.62}}, "Si_O_Si_bridges": 42, "oxygens_on_one_Si": 12, "O_O_bonds": 0}, "structure_from_the_learned_potentials": {"cell_angstrom": [10.5, 10.5, 29.0], "elements": "O O O O O O O O O Si O O Si Si O Si Si Si O O O O O O O Si O O O O O Si O O O O O O O O O O Si Si Si O Si O O O Si O O O Si Si O O Si Si Si O Si O Si Si O O Si O Si Si O Hf O O O O O O O Hf Hf O O O Hf Hf O Hf O O O Hf Hf O Hf O O O Hf O O O O O O Hf O O O O Hf O O Hf O Hf Hf O O O O Hf O Hf O O O O O Hf O Hf Hf O Hf Hf O Hf O Hf O O O La O O O O Zr O La O O O Zr O O Zr O O Zr Zr O Zr O", "tags": "10010001001010111010110111011000110111100011001000000010111011111011000022212112122111212112221111111212121121222111112212211211122222122122212211111111111111111111111", "positions_angstrom": [[3.716, 0.435, 12.071], [7.977, 2.748, 6.745], [0.426, 9.484, 7.327], [3.065, 9.114, 16.336], [2.584, 2.646, 5.617], [4.185, 0.449, 6.079], [9.515, 9.741, 5.141], [2.178, 5.881, 9.981], [2.039, 4.202, 7.644], [7.746, 1.691, 7.94], [9.65, 7.794, 17.686], [6.371, 1.012, 7.484], [3.233, 1.644, 9.043], [0.568, 9.525, 5.701], [6.094, 9.828, 13.13], [5.112, 4.422, 9.214], [3.677, 6.32, 10.615], [9.56, 9.828, 8.115], [3.722, 0.144, 9.442], [1.297, 8.131, 5.204], [8.386, 6.07, 10.077], [4.04, 7.842, 10.004], [8.597, 4.931, 5.504], [9.387, 9.198, 12.379], [7.51, 2.114, 9.495], [2.275, 1.188, 11.713], [0.085, 3.268, 6.116], [5.565, 5.631, 16.428], [4.932, 5.144, 10.717], [8.351, 9.051, 7.36], [9.152, 0.88, 7.945], [5.559, 10.349, 6.737], [0.94, 0.224, 11.54], [6.152, 1.539, 11.8], [2.138, 6.81, 7.379], [2.36, 2.055, 10.333], [9.764, 9.62, 9.726], [4.488, 0.984, 15.118], [2.04, 2.293, 12.851], [9.245, 4.48, 8.087], [2.243, 1.184, 7.77], [7.773, 6.522, 7.455], [7.589, 2.07, 11.113], [6.444, 5.865, 15.14], [9.147, 3.828, 6.579], [1.614, 5.299, 5.321], [1.102, 2.444, 14.166], [8.038, 7.598, 5.118], [1.598, 0.23, 5.368], [6.657, 4.666, 8.714], [1.607, 3.85, 6.125], [4.051, 5.562, 8.637], [10.165, 6.702, 6.484], [6.602, 9.758, 5.597], [5.318, 0.104, 11.923], [1.216, 6.734, 6.044], [7.841, 3.504, 11.737], [1.376, 1.103, 15.036], [4.625, 9.288, 9.476], [2.69, 1.112, 6.2], [3.891, 6.804, 13.688], [3.381, 6.418, 12.218], [9.912, 10.221, 11.233], [5.701, 9.702, 10.622], [2.475, 8.062, 15.257], [8.066, 5.465, 8.635], [4.405, 2.903, 8.95], [8.722, 0.902, 11.542], [8.619, 6.443, 6.082], [5.19, 9.317, 7.968], [2.451, 5.576, 8.392], [8.099, 9.102, 5.748], [5.496, 3.98, 22.065], [4.026, 7.481, 23.452], [2.731, 2.234, 23.827], [4.208, 5.591, 20.055], [5.173, 9.23, 23.878], [6.896, 5.794, 20.269], [7.511, 7.088, 15.215], [8.026, 3.982, 21.875], [6.939, 7.292, 18.177], [6.613, 5.73, 22.356], [1.362, 2.234, 22.352], [7.067, 3.98, 18.457], [10.275, 3.995, 18.639], [4.439, 3.9, 18.025], [1.363, 9.232, 22.35], [5.675, 5.664, 18.525], [10.424, 2.23, 23.879], [3.066, 0.531, 19.746], [9.521, 5.914, 13.93], [2.732, 9.235, 23.825], [2.73, 5.737, 23.826], [4.026, 0.48, 23.455], [8.51, 4.004, 19.809], [2.171, 5.051, 17.926], [2.986, 4.037, 19.676], [2.225, 2.568, 17.143], [6.863, 2.083, 20.227], [4.305, 7.172, 18.179], [8.262, 1.029, 16.444], [2.776, 7.482, 21.868], [1.58, 9.337, 20.27], [5.171, 5.73, 23.878], [10.06, 2.73, 13.752], [7.981, 5.733, 23.831], [0.871, 8.06, 15.247], [5.712, 2.299, 18.546], [0.246, 3.983, 22.066], [9.41, 9.19, 19.95], [0.247, 7.483, 22.065], [10.425, 9.232, 23.878], [9.277, 7.482, 23.458], [3.017, 6.394, 15.113], [9.378, 2.08, 19.798], [9.489, 7.402, 15.644], [1.615, 5.726, 20.241], [0.404, 9.241, 18.614], [4.025, 3.98, 23.456], [8.026, 0.482, 21.873], [1.608, 2.264, 20.011], [7.982, 2.234, 23.832], [8.028, 7.481, 21.873], [0.362, 2.115, 18.266], [1.6, 7.627, 18.353], [6.614, 2.232, 22.358], [6.872, 9.244, 20.195], [7.69, 1.394, 14.419], [4.05, 9.256, 19.726], [2.776, 0.483, 21.869], [5.498, 0.482, 22.065], [9.279, 0.481, 23.456], [0.248, 0.482, 22.061], [1.361, 5.734, 22.352], [3.063, 7.404, 19.752], [5.173, 2.231, 23.882], [6.614, 9.232, 22.355], [8.221, 0.394, 19.792], [5.5, 7.481, 22.064], [9.276, 3.982, 23.459], [7.982, 9.235, 23.83], [8.092, 7.537, 19.757], [2.774, 3.982, 21.871], [10.423, 5.732, 23.88], [8.607, 9.628, 15.407], [5.424, 9.071, 17.833], [5.452, 6.338, 13.84], [10.008, 5.597, 16.453], [7.27, 4.494, 14.626], [9.504, 2.567, 16.544], [9.509, 4.208, 15.007], [1.689, 0.308, 18.147], [7.872, 5.666, 12.198], [4.321, 0.775, 17.95], [6.513, 2.273, 16.516], [4.337, 3.74, 14.853], [0.356, 5.943, 18.384], [9.657, 0.353, 17.923], [9.376, 5.943, 19.802], [8.009, 10.136, 13.572], [4.174, 2.282, 19.98], [3.388, 8.353, 13.897], [3.019, 4.312, 16.254], [5.765, 2.42, 14.737], [7.088, 0.52, 18.09], [2.907, 0.719, 16.312], [1.359, 3.856, 15.0]]}, "structure_after_r2SCAN": {"cell_angstrom": [10.5, 10.5, 29.0], "elements": "O O O O O O O O O Si O O Si Si O Si Si Si O O O O O O O Si O O O O O Si O O O O O O O O O O Si Si Si O Si O O O Si O O O Si Si O O Si Si Si O Si O Si Si O O Si O Si Si O Hf O O O O O O O Hf Hf O O O Hf Hf O Hf O O O Hf Hf O Hf O O O Hf O O O O O O Hf O O O O Hf O O Hf O Hf Hf O O O O Hf O Hf O O O O O Hf O Hf Hf O Hf Hf O Hf O Hf O O O La O O O O Zr O La O O O Zr O O Zr O O Zr Zr O Zr O", "tags": "10010001001010111010110111011000110111100011001000000010111011111011000022212112122111212112221111111212121121222111112212211211122222122122212211111111111111111111111", "positions_angstrom": [[3.656, 0.524, 12.022], [7.977, 2.748, 6.745], [0.426, 9.484, 7.327], [3.147, 9.454, 16.105], [2.584, 2.646, 5.617], [4.185, 0.449, 6.079], [9.515, 9.741, 5.141], [2.164, 5.881, 9.968], [2.039, 4.202, 7.644], [7.746, 1.691, 7.94], [9.741, 8.144, 17.451], [6.371, 1.012, 7.484], [3.244, 1.666, 9.024], [0.568, 9.525, 5.701], [6.006, 9.956, 13.172], [5.112, 4.428, 9.224], [3.663, 6.333, 10.6], [9.56, 9.828, 8.115], [3.752, 0.178, 9.415], [1.297, 8.131, 5.204], [8.442, 6.155, 10.007], [4.03, 7.849, 9.971], [8.597, 4.931, 5.504], [9.315, 9.277, 12.362], [7.507, 2.152, 9.472], [2.231, 1.288, 11.671], [0.085, 3.268, 6.116], [5.737, 6.066, 16.262], [4.906, 5.144, 10.719], [8.351, 9.051, 7.36], [9.152, 0.88, 7.945], [5.559, 10.349, 6.737], [0.891, 0.321, 11.552], [6.104, 1.599, 11.721], [2.138, 6.81, 7.379], [2.32, 2.091, 10.258], [9.752, 9.656, 9.732], [4.457, 1.422, 14.894], [2.041, 2.483, 12.72], [9.245, 4.48, 8.087], [2.243, 1.184, 7.77], [7.773, 6.522, 7.455], [7.552, 2.158, 11.094], [6.554, 6.232, 14.941], [9.147, 3.828, 6.579], [1.614, 5.299, 5.321], [1.098, 2.698, 14.018], [8.038, 7.598, 5.118], [1.598, 0.23, 5.368], [6.657, 4.666, 8.714], [1.607, 3.85, 6.125], [4.051, 5.562, 8.637], [10.165, 6.702, 6.484], [6.602, 9.758, 5.597], [5.255, 0.182, 11.932], [1.216, 6.734, 6.044], [7.736, 3.613, 11.69], [1.349, 1.378, 14.922], [4.623, 9.303, 9.483], [2.69, 1.112, 6.2], [3.938, 7.009, 13.576], [3.354, 6.471, 12.187], [9.873, 10.3, 11.232], [5.656, 9.703, 10.673], [2.559, 8.374, 15.061], [8.066, 5.465, 8.635], [4.414, 2.916, 8.931], [8.695, 0.996, 11.521], [8.619, 6.443, 6.082], [5.19, 9.317, 7.968], [2.451, 5.576, 8.392], [8.099, 9.102, 5.748], [5.507, 4.354, 21.874], [4.037, 7.854, 23.262], [2.742, 2.608, 23.637], [4.246, 5.943, 19.868], [5.184, 9.604, 23.687], [6.931, 6.16, 20.073], [7.626, 7.464, 14.856], [8.037, 4.356, 21.684], [7.015, 7.669, 17.986], [6.624, 6.104, 22.165], [1.373, 2.607, 22.162], [7.118, 4.34, 18.266], [10.301, 4.361, 18.446], [4.491, 4.276, 17.809], [1.374, 9.606, 22.16], [5.732, 6.037, 18.332], [10.435, 2.604, 23.688], [3.085, 0.901, 19.566], [9.64, 6.177, 13.738], [2.743, 9.609, 23.634], [2.741, 6.11, 23.636], [4.037, 0.854, 23.264], [8.544, 4.387, 19.629], [2.217, 5.405, 17.736], [3.025, 4.404, 19.495], [2.26, 2.898, 16.969], [6.88, 2.445, 20.033], [4.357, 7.535, 18.009], [8.292, 1.377, 16.271], [2.787, 7.856, 21.677], [1.587, 9.725, 20.081], [5.182, 6.104, 23.687], [10.067, 3.015, 13.603], [7.992, 6.107, 23.641], [0.958, 8.39, 15.008], [5.747, 2.67, 18.346], [0.257, 4.357, 21.875], [9.43, 9.546, 19.75], [0.258, 7.856, 21.874], [10.436, 9.606, 23.687], [9.288, 7.856, 23.267], [3.087, 6.7, 15.022], [9.403, 2.457, 19.625], [9.599, 7.738, 15.436], [1.644, 6.092, 20.045], [0.435, 9.603, 18.428], [4.036, 4.353, 23.265], [8.038, 0.856, 21.683], [1.632, 2.629, 19.823], [7.994, 2.608, 23.642], [8.039, 7.855, 21.683], [0.378, 2.479, 18.105], [1.657, 7.997, 18.175], [6.625, 2.606, 22.167], [6.889, 9.617, 19.988], [7.652, 1.598, 14.261], [4.061, 9.625, 19.557], [2.787, 0.856, 21.678], [5.509, 0.856, 21.875], [9.29, 0.854, 23.266], [0.259, 0.856, 21.871], [1.372, 6.107, 22.161], [3.105, 7.756, 19.572], [5.184, 2.605, 23.692], [6.625, 9.605, 22.164], [8.25, 0.768, 19.616], [5.511, 7.855, 21.874], [9.287, 4.355, 23.269], [7.993, 9.608, 23.64], [8.127, 7.904, 19.593], [2.785, 4.356, 21.681], [10.434, 6.106, 23.69], [8.666, 9.94, 15.342], [5.491, 9.447, 17.726], [5.522, 6.63, 13.658], [10.106, 5.951, 16.26], [7.364, 4.834, 14.48], [9.527, 2.914, 16.369], [9.614, 4.516, 14.878], [1.724, 0.652, 17.956], [7.959, 5.856, 12.135], [4.352, 1.137, 17.759], [6.543, 2.635, 16.314], [4.444, 4.186, 14.71], [0.408, 6.31, 18.208], [9.683, 0.725, 17.763], [9.417, 6.322, 19.608], [7.938, 10.276, 13.528], [4.199, 2.659, 19.776], [3.452, 8.572, 13.674], [3.044, 4.604, 16.098], [5.805, 2.796, 14.531], [7.116, 0.902, 17.908], [2.942, 1.045, 16.146], [1.403, 4.123, 14.813]]}, "run_times": ["melt and quench of 2 cells with the learned potential PET-MAD, 64 runs (167 atoms): 2,457 to 5,868 s each on 4 vCPUs (AMD EPYC, Intel Xeon).", "r²SCAN relaxation, 128 runs (167 atoms): 83 to 925 s each on 16 vCPUs (AMD EPYC, Intel Xeon).", "HSE06 single point, 4 runs (167 atoms): 431 to 597 s each on 16 vCPUs (AMD EPYC)."]}